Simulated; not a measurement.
{"formula": "RhUS3", "space_group": "Pnma", "property": "plasma frequency and Fermi velocity", "method": {"name": "r²SCAN", "program": "The DFT code and BoltzTraP2 26.3.1", "known_error": "In our tests on 28 metals, its plasma frequencies missed the measured ones by 13% in the median and were mostly too high, most of all in the magnets Fe and FeSn, at 1.7 and 2.6 times the measured."}, "notes": ["BoltzTraP2 interpolated the bands from 1582 irreducible k-points. The sums over the Fermi surface are at 300 K, without spin–orbit coupling, averaged over magnetic domains. The plasma frequency is Drude's, unscreened. All electrons are taken to have one mean free path λ, which isn't calculated. Correlations that make electrons heavier are left out.", "In reality an actinide's 5f bands are much changed by spin–orbit coupling and by correlation, which are left out, so these figures are only a rough guide wherever those bands reach the Fermi level.", "These are the figures of the magnetic order that is given, and can change much with that order.", "The remaining notes are on the crystal's structure and ground state.", "A partly filled 5f shell has several states in r²SCAN, and a calculation can end in one that is up to 0.1 eV per atom above the lowest, with another gap and another ranking of the magnetic orders.", "The ground state's moments on uranium are the spins alone, without the orbital moments that spin–orbit coupling brings. The real moments on uranium, and their order, may be quite different, or they may vanish.", "r²SCAN puts the filled 5f levels of uranium too high and the empty ones too low, which can close a gap.", "r²SCAN can give a metal moments that are too large, or that the real one lacks, and can choose the wrong order."], "caution": "The crystal's structure or ground state is in some doubt; see the notes after the results.", "values": {"plasma_frequency_eV": 1.11, "rms_fermi_velocity_1e5_m_per_s": 1.54, "resistivity_times_mean_free_path_1e-16_ohm_m2": 67.8, "lowest_plasma_frequency_eV": 0.57, "highest_plasma_frequency_eV": 1.35, "resistivity_times_mean_free_path_along_best_axis_1e-16_ohm_m2": 44.5, "resistivity_times_mean_free_path_along_worst_axis_1e-16_ohm_m2": 197}, "structure": {"cell": {"a": 7.132, "b": 8.635, "c": 6.064}, "sites": [["Rh", "4a", 0, 0, 0], ["U", "4c", 0.1166, 0.25, 0.4355], ["S", "4c", 0.4496, 0.25, 0.6477], ["S", "8d", 0.1813, 0.553, 0.6597]], "relaxed_in": "r²SCAN", "starting_structure": "a measured one from the Crystallography Open Database"}, "ground_state": {"method": "r²SCAN", "program": "dft", "energy_above_hull_meV_per_atom": 25, "magnetic_order": "antiferromagnetic", "kind_of_order_is_decided_in_this_method": false}, "notes_on_the_results": {"notes": ["The plasma frequency is 1.35 eV along a, 1.24 along c and 0.57 along b, with a root mean square of 1.11. On their own k-mesh, these sums have 0.37 states per eV and atom at the Fermi level.", "The resistivity times λ is 44.5 × 10⁻¹⁶ Ω m² along a, 59.9 along c and 197 along b, with a harmonic mean of 67.8.", "The remaining notes are on the crystal's structure and ground state.", "The magnetic order is undecided, since the lowest states are too close to rank with confidence."]}, "run_times": {"this_property": ["r²SCAN single point with band energies, 20 runs (40 atoms, 128 k-points, spin-polarised): from 6.2 min (bands at 39 k-points) to 14 min (bands at 225 k-points) on 16 vCPUs (AMD EPYC), summing to 3.3 h.", "BoltzTraP2, band interpolation and Boltzmann transport, 5 runs (40 atoms, 26 bands): from 4 s (39 irreducible k-points) to 23 s (1,582 irreducible k-points) on 4 vCPUs (AMD EPYC), summing to 45 s.", "Together these used 52 vCPU-hours."]}}